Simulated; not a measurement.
{"formula": "Li2AcNpF8", "space_group": "I-4", "property": "magnetic ground state among collinear orders", "method": {"name": "r²SCAN+U (U = 1 eV on Np)", "program": "dft", "known_error": "Our tests don't give its error for the magnetic order of a compound of Np or Pu, and it can choose the wrong order, or give one to a crystal that really has none."}, "notes": ["The moments are spins alone, and a site's is that within a sphere whose radius is about 0.4 of its atom's shortest bond.", "The values with spin–orbit coupling rest on a further run, with no atom moved and the spins started along c. All the others leave it out. A small change in an actinide's spin doesn't show that the coupling matters little.", "The moments on neptunium are the spins alone, without the orbital moment, which opposes the spin and is usually as large or larger. The real moments on neptunium, and their order, may be quite different, or they may vanish.", "With spin–orbit coupling a gap in r²SCAN+U is usually too narrow, so it needn't be nearer the real one than the gap without."], "caution": "Some of these results are doubtful; see the notes after them.", "values": {"magnetic_order": "ferromagnetic", "kind_of_order_is_decided_in_this_method": false, "net_moment_μB_per_formula_unit": 4.0, "magnetisation_T": 0.28, "site_moments_μB": {"Np": 3.5}, "with_spin_orbit": {"sizes_of_spin_moments_μB": {"Np": 3.38}, "net_spin_moment_μB_per_formula_unit": 3.88}, "without_it_on_the_same_k_points": {"sizes_of_spin_moments_μB": {"Np": 3.5}, "net_spin_moment_μB_per_formula_unit": 4.0}}, "structure": {"cell": {"a": 5.34, "c": 11.854}, "sites": [["Li", "2a", 0, 0, 0], ["Li", "2c", 0, 0.5, 0.25], ["Ac", "2b", 0, 0, 0.5], ["Np", "2d", 0, 0.5, 0.75], ["F", "8g", 0.1391, 0.2702, 0.9177], ["F", "8g", 0.1543, 0.7715, 0.3261]], "relaxed_in": "r²SCAN+U (U = 1 eV on Np)", "starting_structure": "a calculated one from the Alexandria database"}, "ground_state": {"method": "r²SCAN+U", "program": "dft", "energy_above_hull_meV_per_atom": 66}, "notes_on_the_results": {"notes": ["The lowest orders that were compared lie within 1 meV per magnetic atom of each other, so in this method the crystal would order only below about 10 K, if at all, unless other pairs of spins couple more strongly.", "The magnetic order is undecided, since the lowest states are too close to rank with confidence. One of them has opposed spins and no net moment, and the values are for another.", "This is the lowest state found from six collinear starts. With the full k-points, and relaxed only where that promised a gain, the best other state, in which the share of Np–Np pairs that are opposed is none at 5.32 Å, all at 5.36 Å and half at 7.03 Å, lies within 0.1 meV per Np of it.", "An order of the f orbitals strains the crystal by up to 0.5% and shifts atoms by up to 0.02 Å, which is averaged out in the structure that is given.", "The electrons with a U may settle in several states, and this is the lowest that a search found in this cell. The orbitals with a U have less symmetry than the starting structure, and the atoms were free to follow. A run that starts from free atoms' orbitals, with high parallel spins, ends instead in another insulating state. That lies 12 meV per atom above the lowest state that a search of the orbitals finds, with both on a starting guess that a learned potential had relaxed and DFT hadn't."]}}